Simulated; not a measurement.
{"formula": "Sn4SiS6", "space_group": "Cc", "property": "Mössbauer parameters", "of": {"nucleus": "119Sn"}, "method": {"name": "r²SCAN+rVV10", "program": "dft", "known_error": "In our tests its isomer shifts missed 27 measured ones by 0.12 mm/s on average, and its splittings were typically a quarter off, and too large for tin(II)."}, "notes": ["The parameters are for atoms at rest. Velocities are for the γ ray of 23.87 keV. The splitting has the sign of eQVzz, for the excited level's tabulated quadrupole moment Q of −132 mb (Stone, IAEA, INDC(NDS)-0833, 2021). A site's number counts its element's sites in the structure's order.", "The isomer shift is against CaSnO₃ or SnO₂, from the density at the nucleus by a straight line that is fitted to the measured shifts of 27 sites. How well it ranks similar crystals hasn't been tested.", "Spin–orbit coupling is left out, which can move the gradients at and beside Sn. In our tests it moved some heavy elements' by next to nothing, and Bi's in Bi₂Se₃ by over half.", "The remaining notes are on the crystal's structure and ground state.", "The gap in r²SCAN+rVV10 is typically 20 to 30% too narrow, by our tests."], "values": {"sites": {"Sn1": {"isomer_shift_mm_per_s": 3.37, "quadrupole_splitting_mm_per_s": 1.75, "Vzz_1e21_V_per_m2": -19.6, "asymmetry": 0.68, "Vzz_axis": "at 19° to its shortest bond (to S)"}, "Sn2": {"isomer_shift_mm_per_s": 3.64, "quadrupole_splitting_mm_per_s": 0.74, "Vzz_1e21_V_per_m2": -8.38, "asymmetry": 0.6, "Vzz_axis": "at 50° to its shortest bond (to S)"}, "Sn3": {"isomer_shift_mm_per_s": 3.41, "quadrupole_splitting_mm_per_s": 1.79, "Vzz_1e21_V_per_m2": -21.4, "asymmetry": 0.23, "Vzz_axis": "at 15° to its shortest bond (to S)"}, "Sn4": {"isomer_shift_mm_per_s": 3.54, "quadrupole_splitting_mm_per_s": 1.0, "Vzz_1e21_V_per_m2": -11.8, "asymmetry": 0.34, "Vzz_axis": "at 37° to its shortest bond (to S)"}}, "mean_isomer_shift_mm_per_s": 3.49}, "structure": {"cell": {"a": 16.271, "b": 6.845, "c": 13.468, "beta": 126.44}, "sites": [["Sn", "4a", 0, 0.0415, 0], ["Sn", "4a", 0.0293, 0.3995, 0.2979], ["Sn", "4a", 0.1812, 0.1904, 0.805], ["Sn", "4a", 0.3225, 0.3161, 0.1938], ["Si", "4a", 0.2707, 0.2071, 0.5916], ["S", "4a", 0.0298, 0.2198, 0.8472], ["S", "4a", 0.1155, 0.2639, 0.5243], ["S", "4a", 0.1439, 0.1491, 0.2154], ["S", "4a", 0.3116, 0.4455, 0.5319], ["S", "4a", 0.3057, 0.0549, 0.0352], ["S", "4a", 0.3605, 0.1771, 0.7861]], "relaxed_in": "r²SCAN+rVV10", "starting_structure": "a calculated one from the Alexandria database"}, "ground_state": {"method": "r²SCAN+rVV10", "program": "dft", "energy_above_hull_meV_per_atom": 105, "magnetic_order": "none"}, "notes_on_the_results": {"notes": ["By Löwdin's projections, Sn1's valence shell holds 1.80 s and 1.73 p electrons, of which the p orbital along the axis of Vzz holds 0.70 electrons, and the two across it 0.52 each on average; Sn3's valence shell holds 1.81 s and 1.73 p electrons, of which the p orbital along the axis of Vzz holds 0.69 electrons, and the two across it 0.52 each on average; Sn4's valence shell holds 1.85 s and 1.64 p electrons, of which the p orbital along the axis of Vzz holds 0.65 electrons, and the two across it 0.50 each on average. These counts move charge from anions to cations, so they compare only between sites with like neighbours, and to about 0.03 electron. In our tests an imbalance of under 0.2 electron followed the gradient poorly. In a few test crystals an s electron was worth about +3.6 mm/s of shift, and a p electron −0.4."]}, "run_times": {"this_property": ["r²SCAN+rVV10 single point with electric field gradients (22 atoms, 72 k-points): 18 s on 16 vCPUs (AMD EPYC).", "r²SCAN+rVV10 single point (22 atoms, 72 k-points): 34 s on 16 vCPUs (AMD EPYC).", "Together these used 14 vCPU-minutes."]}}